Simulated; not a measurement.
{"formula": "Ca12MgAg5", "space_group": "Immm", "property": "plasma frequency and Fermi velocity", "method": {"name": "r²SCAN", "program": "The DFT code and BoltzTraP2 26.3.1", "known_error": "In our tests on 28 metals, its plasma frequencies missed the measured ones by 13% in the median and were mostly too high, most of all in the magnets Fe and FeSn, at 1.7 and 2.6 times the measured."}, "notes": ["BoltzTraP2 interpolated the bands from 3375 irreducible k-points. The sums over the Fermi surface are at 300 K, without spin–orbit coupling. The plasma frequency is Drude's, unscreened. All electrons are taken to have one mean free path λ, which isn't calculated. Correlations that make electrons heavier are left out."], "structure": {"cell": {"a": 9.967, "b": 10.224, "c": 11.36}, "sites": [["Ca", "8l", 0, 0.1918, 0.2662], ["Ca", "8m", 0.3045, 0, 0.1699], ["Ca", "8n", 0.2172, 0.3191, 0], ["Mg", "2a", 0, 0, 0], ["Ag", "2c", 0.5, 0.5, 0], ["Ag", "4h", 0, 0.3475, 0.5], ["Ag", "4j", 0.5, 0, 0.3753]], "relaxed_in": "r²SCAN", "starting_structure": "a calculated one from the Alexandria database"}, "values": {"plasma_frequency_eV": 2.67, "rms_fermi_velocity_1e5_m_per_s": 3.2, "resistivity_times_mean_free_path_1e-16_ohm_m2": 24.3, "lowest_plasma_frequency_eV": 2.55, "highest_plasma_frequency_eV": 2.81, "resistivity_times_mean_free_path_along_best_axis_1e-16_ohm_m2": 23.1, "resistivity_times_mean_free_path_along_worst_axis_1e-16_ohm_m2": 25.3}, "ground_state": {"method": "r²SCAN", "program": "dft", "energy_above_hull_meV_per_atom": 19, "magnetic_order": "none"}, "notes_on_the_results": {"notes": ["The plasma frequency is 2.81 eV along c, 2.65 along b and 2.55 along a, with a root mean square of 2.67. On their own k-mesh, these sums have 0.86 states per eV and atom at the Fermi level.", "The resistivity times λ is 23.1 × 10⁻¹⁶ Ω m² along c, 24.6 along b and 25.3 along a, with a harmonic mean of 24.3."]}, "run_times": {"this_property": ["r²SCAN single point with band energies, 15 runs (18 atoms, 96 k-points): from 14 s (bands at 27 k-points) to 1.8 min (bands at 844 k-points) on 16 vCPUs (AMD EPYC), summing to 16 min.", "BoltzTraP2, band interpolation and Boltzmann transport, 5 runs (18 atoms, 11 bands): from 4 s (27 irreducible k-points) to 14 s (1,166 irreducible k-points) on 4 vCPUs (AMD EPYC), summing to 32 s.", "BoltzTraP2, band interpolation and Boltzmann transport (18 atoms, 11 bands, 3,375 irreducible k-points): 37 s on 32 vCPUs (Intel Xeon).", "Together these used 4.6 vCPU-hours."]}}